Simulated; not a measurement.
{"formula": "AgAu2In2", "space_group": "P4/mbm", "property": "relaxed structure and formation energy", "method": {"name": "r²SCAN", "program": "dft", "known_error": "On alloys and other crystals with few anions or none in our tests, it missed measured formation enthalpies by 0.05 eV per atom and volumes by 1.5% on average. Its competing phases and elements may have used any of our builds. Put on one zero, their energies agreed within 0.13 meV per atom in nine of ten, but about one magnetic run in fifty ended in another state."}, "notes": ["A learned potential took the relaxation's first steps, and DFT finished it. No distortion of lower symmetry was looked for, except any that an order of spins or orbitals brings, so the crystal may be unstable against one.", "The values with spin–orbit coupling rest on a further run, with no atom moved. All the others leave it out.", "The hull is built from a list of measured and predicted phases of these elements, in the same method. Most of those were relaxed by a learned potential and then loosely by DFT, which in a few left the potential's cell as it was.", "In our tests the cohesive energies of 22 transition metals missed by 0.4 eV per atom on average, and a compound carries its elements' errors in proportion.", "The states at the Fermi level are averaged over about 0.1 eV.", "The formation energy is relative to fcc Ag, fcc Au and tetragonal In."], "structure": {"cell": {"a": 7.449, "c": 3.724}, "sites": [["Ag", "2a", 0, 0, 0], ["Au", "4g", 0.1393, 0.6393, 0], ["In", "4h", 0.3358, 0.8358, 0.5]], "relaxed_in": "r²SCAN", "before_relaxation": {"source": "a calculated one from the Alexandria database", "space_group": "P4/mbm", "cell": {"a": 7.482, "c": 3.83}, "sites": [["Ag", "2a", 0, 0, 0], ["Au", "4g", 0.1382, 0.6382, 0], ["In", "4h", 0.3342, 0.8342, 0.5]]}}, "values": {"formation_energy_eV_per_atom": -0.125, "energy_above_hull_meV_per_atom": 102, "cohesive_energy_eV_per_atom": 3.03, "band_gap_eV": 0.0, "states_at_fermi_level_per_eV_per_atom": 0.3, "unenhanced_sommerfeld_coefficient_mJ_per_K2_per_mol_of_atoms": 0.72, "density_g_per_cm3": 11.76, "volume_Å3_per_atom": 20.66, "magnetic_order": "none", "formation_energy_with_spin_orbit_eV_per_atom": -0.129, "band_gap_with_spin_orbit_eV": 0.0, "states_at_fermi_level_with_spin_orbit_per_eV_per_atom": 0.31, "dimensions_of_bonding": 3, "is_polar": false, "nearest_neighbours_Å": {"Au–In": 2.78, "Ag–Au": 2.88}, "neighbours": {"Ag": "4 Au at 2.88 Å, 8 In at 3.35 Å and 2 Ag at 3.72 Å", "Au": "6 In (2 at 2.78 and 4 at 2.93 Å), 2 Ag at 2.88 Å and 1 Au at 2.93 Å", "In": "6 Au (2 at 2.78 and 4 at 2.93 Å) and 4 Ag at 3.35 Å"}, "shortest_distances_of_other_pairs_Å": {"In–In": 3.46}, "lowest_mixture_of_other_formulas": [{"formula": "AuIn", "space_group": "Cmcm", "share_of_atoms": 0.533, "formation_energy_eV_per_atom": -0.28, "structure_is_from": "our own calculations"}, {"formula": "Ag3Au", "space_group": "Pm-3m", "share_of_atoms": 0.267, "formation_energy_eV_per_atom": -0.059, "structure_is_from": "the Materials Project"}, {"formula": "AuIn2", "space_group": "Fm-3m", "share_of_atoms": 0.2, "formation_energy_eV_per_atom": -0.312, "structure_is_from": "the Materials Project"}], "energy_above_that_mixture_meV_per_atom": 102}, "notes_on_the_results": {"notes": ["Another structure of this formula, one from Alexandria in space group Pmmn, lies 71 meV per atom below the crystal. That structure has a formation energy of −0.196 eV per atom and 21.1 Å³ per atom, and is listed with 10 atoms in its primitive cell. On its own mesh of k-points, that structure's gap is zero in r²SCAN.", "No lower state came from starting with parallel spins."]}, "run_times": {"relaxation_and_ground_state": ["The learned potential PET-MAD, first guess at the structure, which DFT may not use (10 atoms): 9 s on 4 vCPUs (Intel Xeon).", "r²SCAN single point, 5 runs (10 atoms): from 15 s (54 k-points, spin-polarised) to 32 s (448 k-points) on 4 vCPUs (Intel Xeon), summing to 1.9 min.", "r²SCAN relaxation (10 atoms, 180 k-points, 5 steps): 66 s on 4 vCPUs (Intel Xeon).", "r²SCAN relaxation (10 atoms, 448 k-points, 5 steps): 19 s on 16 vCPUs (Intel Xeon).", "r²SCAN single point with band energies (10 atoms, 216 k-points, bands at 128 k-points): 17 s on 16 vCPUs (Intel Xeon).", "r²SCAN single point with density of states (10 atoms, 108 k-points, 864-point k-mesh for the density of states): 66 s on 4 vCPUs (Intel Xeon).", "r²SCAN+SOC single point with density of states (10 atoms, 108 k-points, 864-point k-mesh for the density of states): 42 s on 16 vCPUs (Intel Xeon).", "Together these used 38 vCPU-minutes."]}}